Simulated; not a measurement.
{"material": "amorphous CaO on GaN", "family": "amorphous insulators on GaN and silicon carbide", "design": {"channel": "GaN", "host": "Ca", "guest": null, "share": 0.5, "nitrogen": 0}, "what": "one cell of amorphous CaO", "formula": "Ca56O56", "method": "Quenched from the melt with the learned potential PET-MAD, which also gave the vibrations, and relaxed with its cell in r²SCAN (our DFT code). The gap with vibrations is from one snapshot, so its difference from the gap at rest is noisy. A gap is at Γ. It passes over one filled level for every 20 anions, and up to as many empty ones that are spread over fewer than ten atoms. Our DFT code is version 0.2.0, and VASP is version 6.6.1, in our patched build r10. PET-MAD gives forces in two ways, as the gradient of its energy and by a quicker direct prediction, which needn't agree with it. This cell was quenched with the gradient, and the glasses in the method's own check against measurements with the direct forces. The optical permittivity is from r²SCAN in VASP.", "check_against_measurements": {"summary": "Barriers for holes were compared with 18 photoemission values from three groups, mostly of simple oxides on GaN. A change of insulator within one group's values was 0.63 eV off, against 1.03 eV for predicting no change, but among the metal oxides alone it was hardly better than predicting no change. Barriers for electrons failed the same check (1.6 eV off, no better than no change), and oxynitrides, the interface's own dipole and the other properties are unchecked.", "properties": {"barrier for holes": {"bar": "missed, with an error in a change of 0.63 eV, where 0.5 was allowed and predicting no change gives 1.03", "least_change_taken_as_resolved": "0.65 eV"}}, "failed": {"barrier for electrons": "an error in a change of 1.63 eV, against a bar of 0.50 and 1.60 for predicting no change"}}, "known_limit": "Against 12 measured cases on GaN and SiC, ten of this method's conduction edges were within about 0.8 eV, as often high as low. MgO's was about 3 eV too low, and that of an oxide of Al and Ti 1.5 eV too high. So a change in the barrier for electrons between insulators was no better than predicting none.", "caveats": ["By our own rule, a cell is partly crystallised if its cations' strongest Bragg peak is over half a perfect crystal's. Glassy ones have 0.15 to 0.4 of it, and some lie between.", "The hybrid's gaps of these glasses can miss those of real films by about 2 eV either way. Silica's is 9.9 eV against a measured 8.9 (Afanas'ev and Stesmans, 2000), and MgO's barriers on GaN are 2.3 eV for holes and 0.1 for electrons, against a measured 1.2 and 2.8 (Supardan and colleagues, 2019)."], "quench_ps": 13.8, "partly_crystallised": false, "density_g_cm3": 2.957, "optical_permittivity_zz": 3.388, "gap_ev": {"r2scan": 3.155, "hse06": 4.108, "dielectric_dependent_pbe0": 5.221, "dielectric_dependent_pbe0_with_vibrations": 4.831}, "cations": {"Ca": {"anions_around": 5.143, "median_bond_angstrom": 2.343}}, "largest_force_left_ev_angstrom": 0.024, "structure_from_learned_potential": {"lattice_angstrom": [[12.123, 0.0, 0.0], [0.0, 12.123, 0.0], [0.0, 0.0, 12.123]], "sites_fractional": [["O", 0.4561, 0.7994, 0.3957], ["O", 0.2922, 0.5032, 0.4695], ["O", 0.96, 0.1823, 0.835], ["Ca", 0.4427, 0.8485, 0.6652], ["O", 0.9785, 0.215, 0.0902], ["Ca", 0.6213, 0.7498, 0.0929], ["Ca", 0.2479, 0.1398, 0.4828], ["Ca", 0.0644, 0.3043, 0.727], ["Ca", 0.1246, 0.3442, 0.0964], ["Ca", 0.1221, 0.5853, 0.2462], ["Ca", 0.1788, 0.3594, 0.3897], ["O", 0.4822, 0.633, 0.1998], ["O", 0.266, 0.7502, 0.5723], ["O", 0.6138, 0.0688, 0.3913], ["O", 0.0092, 0.7301, 0.5018], ["Ca", 0.8763, 0.0848, 0.9737], ["Ca", 0.342, 0.1122, 0.7531], ["Ca", 0.4065, 0.774, 0.9455], ["O", 0.0373, 0.86, 0.7534], ["Ca", 0.9737, 0.7095, 0.6753], ["O", 0.0927, 0.5686, 0.7119], ["Ca", 0.2671, 0.6574, 0.744], ["Ca", 0.8417, 0.8838, 0.1841], ["Ca", 0.732, 0.6329, 0.8902], ["O", 0.544, 0.5223, 0.4463], ["O", 0.3114, 0.8331, 0.7989], ["O", 0.6402, 0.2267, 0.6253], ["Ca", 0.6718, 0.6487, 0.6176], ["Ca", 0.9885, 0.0349, 0.7272], ["Ca", 0.1093, 0.8165, 0.1205], ["O", 0.7132, 0.2116, 0.9069], ["O", 0.7263, 0.746, 0.4761], ["Ca", 0.598, 0.9968, 0.1966], ["O", 0.9549, 0.0077, 0.2836], ["O", 0.3801, 0.2625, 0.419], ["O", 0.3578, 0.013, 0.5907], ["Ca", 0.8578, 0.3365, 0.9792], ["O", 0.782, 0.5664, 0.2571], ["Ca", 0.4501, 0.5146, 0.0555], ["O", 0.0164, 0.4871, 0.1251], ["O", 0.0277, 0.9698, 0.0169], ["Ca", 0.8743, 0.6429, 0.4105], ["O", 0.4738, 0.6637, 0.6756], ["O", 0.7596, 0.3277, 0.1394], ["Ca", 0.904, 0.4116, 0.254], ["Ca", 0.621, 0.8863, 0.4314], ["Ca", 0.5345, 0.2234, 0.3255], ["Ca", 0.671, 0.4079, 0.5455], ["Ca", 0.8399, 0.1686, 0.2143], ["O", 0.4798, 0.102, 0.8733], ["O", 0.5547, 0.6441, 0.9542], ["O", 0.1124, 0.2637, 0.5447], ["Ca", 0.7558, 0.1684, 0.4718], ["O", 0.6769, 0.3126, 0.3898], ["Ca", 0.1896, 0.9084, 0.6511], ["Ca", 0.6267, 0.6681, 0.335], ["O", 0.1738, 0.1847, 0.3116], ["O", 0.2838, 0.8634, 0.0571], ["Ca", 0.329, 0.2436, 0.209], ["Ca", 0.111, 0.1579, 0.9349], ["O", 0.876, 0.5135, 0.9137], ["Ca", 0.3791, 0.7865, 0.215], ["Ca", 0.0678, 0.5444, 0.9111], ["Ca", 0.5606, 0.2689, 0.7985], ["Ca", 0.2897, 0.8706, 0.4343], ["Ca", 0.0092, 0.115, 0.4387], ["Ca", 0.4034, 0.4867, 0.3078], ["O", 0.2461, 0.4292, 0.2185], ["O", 0.8689, 0.0617, 0.5845], ["O", 0.0382, 0.4937, 0.3839], ["O", 0.1407, 0.9798, 0.4815], ["Ca", 0.1608, 0.8857, 0.8994], ["O", 0.8935, 0.3295, 0.6704], ["Ca", 0.8954, 0.6281, 0.1037], ["O", 0.6702, 0.8349, 0.2511], ["Ca", 0.0394, 0.8533, 0.3751], ["O", 0.9724, 0.7437, 0.2312], ["O", 0.4937, 0.3801, 0.9343], ["Ca", 0.5039, 0.5393, 0.8111], ["O", 0.7493, 0.0396, 0.1039], ["O", 0.2389, 0.1693, 0.0669], ["O", 0.1725, 0.0576, 0.7897], ["Ca", 0.3147, 0.3747, 0.8737], ["Ca", 0.4011, 0.3793, 0.5543], ["O", 0.8103, 0.9827, 0.8266], ["O", 0.1338, 0.3531, 0.905], ["Ca", 0.9457, 0.3784, 0.5048], ["O", 0.6601, 0.4896, 0.7298], ["Ca", 0.5306, 0.0893, 0.5645], ["Ca", 0.3839, 0.0401, 0.0298], ["O", 0.056, 0.7202, 0.9732], ["O", 0.8001, 0.7229, 0.7431], ["O", 0.2091, 0.7718, 0.2901], ["O", 0.3266, 0.562, 0.8926], ["Ca", 0.7981, 0.1861, 0.7344], ["Ca", 0.8453, 0.4891, 0.7269], ["Ca", 0.14, 0.603, 0.5204], ["Ca", 0.6589, 0.4311, 0.2559], ["O", 0.4819, 0.1358, 0.1595], ["Ca", 0.6412, 0.0179, 0.9249], ["O", 0.9041, 0.2541, 0.3712], ["Ca", 0.0926, 0.0868, 0.1774], ["O", 0.7902, 0.7575, 0.0222], ["O", 0.8213, 0.5224, 0.544], ["Ca", 0.9111, 0.8302, 0.9014], ["Ca", 0.7748, 0.9026, 0.6579], ["Ca", 0.5887, 0.2655, 0.0547], ["O", 0.4949, 0.3725, 0.193], ["O", 0.3788, 0.2953, 0.717], ["Ca", 0.4123, 0.6475, 0.5034], ["O", 0.5233, 0.9, 0.0417], ["O", 0.6009, 0.9302, 0.6189]]}, "structure_after_r2scan": {"lattice_angstrom": [[12.155, -0.297, 0.085], [-0.297, 11.973, 0.216], [0.085, 0.216, 12.128]], "sites_fractional": [["O", 0.4545, 0.8132, 0.39], ["O", 0.2849, 0.5075, 0.4659], ["O", 0.9741, 0.1699, 0.819], ["Ca", 0.441, 0.8382, 0.6642], ["O", 0.9756, 0.2143, 0.0855], ["Ca", 0.6187, 0.7524, 0.091], ["Ca", 0.2488, 0.1431, 0.4886], ["Ca", 0.0671, 0.3275, 0.7287], ["Ca", 0.1226, 0.347, 0.0927], ["Ca", 0.1289, 0.585, 0.2437], ["Ca", 0.1746, 0.3595, 0.3899], ["O", 0.4786, 0.6336, 0.201], ["O", 0.2706, 0.7518, 0.5709], ["O", 0.619, 0.0669, 0.3892], ["O", 0.0072, 0.7279, 0.5041], ["Ca", 0.8772, 0.0872, 0.9668], ["Ca", 0.3575, 0.119, 0.7527], ["Ca", 0.3967, 0.7627, 0.9498], ["O", 0.0331, 0.8705, 0.7495], ["Ca", 0.9744, 0.7112, 0.679], ["O", 0.0929, 0.5662, 0.7112], ["Ca", 0.272, 0.6419, 0.7414], ["Ca", 0.8415, 0.8831, 0.1831], ["Ca", 0.7334, 0.6366, 0.8955], ["O", 0.5352, 0.5199, 0.4521], ["O", 0.3092, 0.8186, 0.7994], ["O", 0.6457, 0.2184, 0.6279], ["Ca", 0.6655, 0.6437, 0.6154], ["Ca", 0.0226, 0.0543, 0.6913], ["Ca", 0.1073, 0.8232, 0.1221], ["O", 0.7221, 0.2186, 0.9059], ["O", 0.7238, 0.7346, 0.4677], ["Ca", 0.5947, 0.9933, 0.2019], ["O", 0.9537, 0.0074, 0.2832], ["O", 0.375, 0.2777, 0.4163], ["O", 0.364, 0.0147, 0.5918], ["Ca", 0.8572, 0.3402, 0.9821], ["O", 0.7834, 0.5657, 0.2545], ["Ca", 0.4472, 0.5113, 0.06], ["O", 0.0189, 0.491, 0.122], ["O", 0.0282, 0.9732, 0.0176], ["Ca", 0.8739, 0.6414, 0.4085], ["O", 0.4653, 0.6519, 0.6697], ["O", 0.7589, 0.3245, 0.1395], ["Ca", 0.9036, 0.4133, 0.2557], ["Ca", 0.6294, 0.881, 0.4298], ["Ca", 0.529, 0.219, 0.3298], ["Ca", 0.6618, 0.4031, 0.5412], ["Ca", 0.8365, 0.1654, 0.2121], ["O", 0.4835, 0.1106, 0.884], ["O", 0.5547, 0.6471, 0.9517], ["O", 0.1103, 0.2555, 0.5506], ["Ca", 0.7575, 0.1693, 0.4702], ["O", 0.6751, 0.3126, 0.3878], ["Ca", 0.1995, 0.9028, 0.6556], ["Ca", 0.6311, 0.6598, 0.3299], ["O", 0.1707, 0.1807, 0.3133], ["O", 0.2792, 0.8639, 0.0526], ["Ca", 0.3271, 0.2459, 0.2087], ["Ca", 0.1144, 0.153, 0.9277], ["O", 0.8729, 0.5181, 0.9121], ["Ca", 0.3824, 0.7912, 0.2132], ["Ca", 0.0642, 0.5478, 0.9148], ["Ca", 0.5752, 0.285, 0.7965], ["Ca", 0.2923, 0.8804, 0.4331], ["Ca", 0.0102, 0.1154, 0.4302], ["Ca", 0.4044, 0.4769, 0.3119], ["O", 0.2468, 0.431, 0.2156], ["O", 0.8703, 0.0644, 0.5823], ["O", 0.0377, 0.4936, 0.3836], ["O", 0.1383, 0.9825, 0.4941], ["Ca", 0.1625, 0.8833, 0.8964], ["O", 0.8961, 0.3351, 0.6789], ["Ca", 0.8994, 0.6329, 0.1035], ["O", 0.6718, 0.8323, 0.2495], ["Ca", 0.0423, 0.8552, 0.3765], ["O", 0.9715, 0.7463, 0.2352], ["O", 0.4965, 0.3801, 0.9408], ["Ca", 0.4997, 0.5355, 0.8148], ["O", 0.7467, 0.0395, 0.1024], ["O", 0.2414, 0.1848, 0.059], ["O", 0.1917, 0.0544, 0.7931], ["Ca", 0.3157, 0.3599, 0.891], ["Ca", 0.3964, 0.3927, 0.5572], ["O", 0.793, 0.9807, 0.8352], ["O", 0.129, 0.3591, 0.9051], ["Ca", 0.9391, 0.377, 0.5076], ["O", 0.6459, 0.4726, 0.7265], ["Ca", 0.542, 0.0762, 0.5658], ["Ca", 0.3804, 0.0391, 0.0331], ["O", 0.0513, 0.7252, 0.9761], ["O", 0.7973, 0.7158, 0.7375], ["O", 0.2092, 0.7815, 0.2932], ["O", 0.327, 0.5573, 0.9031], ["Ca", 0.8054, 0.177, 0.7346], ["Ca", 0.8312, 0.4873, 0.7274], ["Ca", 0.138, 0.6072, 0.5184], ["Ca", 0.6611, 0.4263, 0.2466], ["O", 0.474, 0.1287, 0.1692], ["Ca", 0.6381, 0.0209, 0.9323], ["O", 0.9052, 0.2543, 0.3686], ["Ca", 0.0871, 0.0911, 0.1719], ["O", 0.7918, 0.7591, 0.0242], ["O", 0.8152, 0.5143, 0.5414], ["Ca", 0.9137, 0.8429, 0.9024], ["Ca", 0.7786, 0.9043, 0.6695], ["Ca", 0.5843, 0.2611, 0.0536], ["O", 0.4944, 0.3685, 0.193], ["O", 0.3822, 0.3094, 0.7254], ["Ca", 0.4097, 0.6529, 0.4937], ["O", 0.5138, 0.8967, 0.0536], ["O", 0.6052, 0.915, 0.6173]]}, "run_times": ["r²SCAN and HSE06 on the channel's crystal in our DFT code (4 atoms): 11 s on 16 vCPUs (Intel Xeon).", "melt and quench of the insulator on the channel with PET-MAD, 10 runs (295 atoms): 620 to 1,533 s each on 16 vCPUs (AMD EPYC, Intel Xeon).", "r²SCAN relaxation of the stack in our DFT code, 10 runs (385 atoms): 475 to 1,328 s each on 16 vCPUs (AMD EPYC, Intel Xeon).", "melt, quench and vibrations of the glass with PET-MAD, on its energy's gradient, 6 runs (112 atoms): 2,857 to 2,943 s each on 4 vCPUs (AMD EPYC).", "r²SCAN relaxation of the glass in our DFT code, 6 runs (112 atoms): 102 to 581 s each on 16 vCPUs (AMD EPYC, Intel Xeon).", "levels of the glass in our DFT code, once with HSE06 and twice with dielectric-dependent PBE0, 6 runs (112 atoms): 280 to 497 s each on 16 vCPUs (AMD EPYC)."]}